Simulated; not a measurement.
{"formula": "TaNb3W4", "space_group": "Pmmm", "property": "optical response and colour of a metal", "method": {"name": "r²SCAN", "program": "dft", "known_error": "In our tests on 21 metals, its reflectance near 633 nm missed the measured one by 4 percentage points in the median, but by 19 to 28 in copper, TiN and AuAl₂, and in an earlier test by 38 in VN."}, "notes": ["The spectrum is that of independent particles, without local fields or spin–orbit coupling. The free electrons' damping isn't calculated, but taken as 0.1 eV. The transitions between bands are smeared by 0.1 eV, and their lifetimes, which would smooth peaks and dips, are left out.", "A reflectance is a flat surface's at normal incidence, and the colour is that of its mirror reflection in daylight. They and ε are means over polarisations. The film is free-standing and has that mean ε, and the sunlight is AM1.5G. The sphere is far smaller than the wavelength, and a value for a range is a mean over photon energy.", "The lowest plasmon is taken as the first energy at which ε₁ rises through zero with an ε₂ under 2, or under 5 if that zero is sharp. The strongest peak of energy loss can lie far higher. Over 8 eV ε₁ often grazes zero, so the plasmon can be many eV wide, and another zero could have counted. Its energy hasn't been tested against measurement."], "values": {"unscreened_plasma_energy_of_free_electrons_eV": 7.79, "least_unscreened_plasma_energy_over_polarisations_eV": 7.34, "polarisation_of_plasmon_and_onset": "none, as they are those of the mean ε", "lowest_plasmon_eV": 14.62, "interband_onset_eV": null, "reflectance_percent": {"450 nm": 52, "550 nm": 51, "633 nm": 57, "650 nm": 60}, "permittivity_at_633_nm": {"ε1": -4.5, "ε2": 18}, "interband_ε2": {"0.5 eV": 35, "0.75 eV": 26, "1 eV": 23, "1.25 eV": 22, "1.5 eV": 24, "2 eV": 17, "3 eV": 19, "5 eV": 24}, "plasmonic_quality_−ε1/ε2_at_633_nm": 0.25, "colour_CIELAB": {"L*": 78, "a*": 3, "b*": 0, "C*": 3}, "sunlight_absorbed_by_an_opaque_piece_percent": 34, "daylight_through_a_10_nm_film_percent": 24, "width_of_hyperbolic_range_eV": 0.0, "absorption_of_a_small_sphere_in_water_um2_per_um3": {"400 to 700 nm": 13, "700 to 1350 nm": 4.2}, "mean_interband_ε2_from_800_to_2500_nm": 25}, "structure": {"cell": {"a": 3.232, "b": 4.561, "c": 9.123}, "sites": [["Ta", "1a", 0, 0, 0], ["Nb", "1c", 0, 0, 0.5], ["Nb", "2r", 0, 0.5, 0.2493], ["W", "1f", 0.5, 0.5, 0], ["W", "1h", 0.5, 0.5, 0.5], ["W", "2s", 0.5, 0, 0.2503]], "relaxed_in": "r²SCAN", "starting_structure": "a calculated one from the Alexandria database"}, "ground_state": {"method": "r²SCAN", "program": "dft", "energy_above_hull_meV_per_atom": 27, "magnetic_order": "none"}, "notes_on_the_results": {"notes": ["The free electrons' plasma energy is 7.79 eV (8.1 along a, 7.9 along b and 7.3 along c). The mean ε₁ first rises through zero at 2.15 eV, but with an ε₂ of 18 that is too damped to count as a plasmon. The lowest zero that is sharp, or has little loss, is the plasmon at 14.62 eV.", "Up to 8 eV, the mean ε₂ of the transitions between bands has a local peak of 24 at 4.9 eV. It is already over 1 at 0.3 eV, the lowest energy that is looked at, so no onset is given. A clear window, in which it stays under 1 just above the plasmon, is looked for only where the plasmon lies under 5 eV.", "Between 0.5 and 5 eV, a small sphere of it in water absorbs with its most prominent peak at 3.89 eV, where its cross-section for each volume is 28 μm² per μm³ and ε is 1.1 + 13i. The sphere's plasmon needs ε₁ near −3.5 and a small ε₂."]}, "run_times": {"this_property": ["r²SCAN single point with independent-particle optics (8 atoms, 420 k-points, 210-point k-mesh for the optics, 137 bands, k·p interpolation between the k-points): 1.7 min on 4 vCPUs (AMD EPYC)."]}}